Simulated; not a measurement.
{"formula": "Am6Mg7H26", "space_group": "C2/m", "property": "relaxed structure and formation energy", "method": {"name": "r²SCAN", "program": "dft", "known_error": "On compounds of Pa to Cm in our tests, with or without rVV10, it missed over 50 measured formation enthalpies by 0.07 to 0.08 eV per atom and 147 volumes by 2.2% on average."}, "notes": ["DFT took every step of the relaxation. No distortion of lower symmetry was looked for, except any that an order of spins or orbitals brings, so the crystal may be unstable against one.", "The values with spin–orbit coupling rest on a further run, with no atom moved and the spins started along c. All the others leave it out. With Pa to Cm we haven't tested the coupling's effect on the formation energy against measurement, and it can differ much between functionals and between programs.", "The hull is built from a list of measured and predicted phases of these elements, in the same method. Most of those were relaxed by a learned potential and then loosely by DFT, which in a few left the potential's cell as it was.", "In our tests the cohesive energies of Th to Cm missed by up to 1 eV per atom.", "The density takes Am's mass number as 243.", "The formation energy leaves out zero-point energy, which matters with so much hydrogen.", "A label such as Am1 counts that element's sites, in the structure's order.", "Nearly all the compounds of Am from which the hull is built are copies of like elements' compounds, so a missing competing phase is likelier than usual.", "A partly filled 5f shell has several states in r²SCAN, and a calculation can end in one that is up to 0.1 eV per atom above the lowest, with another gap and another ranking of the magnetic orders. In our tests against measurement, r²SCAN bound trivalent americium too weakly, by about 0.8 eV for each Am atom, and tetravalent by 0.4. So it can make americium divalent where it really isn't.", "The moments on americium are the spins alone, without the orbital moment. In trivalent americium, the usual kind, the orbital moment cancels the spin, so americium may really have no moment.", "Americium has no stable isotope, so this crystal is radioactive.", "Its two gaps alone don't show whether spin–orbit coupling has inverted the bands.", "With spin–orbit coupling a gap in r²SCAN is usually too narrow, unless the bands are inverted, so it needn't be nearer the real one than the gap without.", "r²SCAN can choose the wrong magnetic order, or give one to a crystal that really has none."], "structure": {"cell": {"a": 17.626, "b": 5.49, "c": 11.298, "beta": 127.67}, "sites": [["Am", "4i", 0.1433, 0, 0.4062], ["Am", "4i", 0.1622, 0, 0.9132], ["Am", "4i", 0.3454, 0, 0.8427], ["Mg", "2a", 0, 0, 0], ["Mg", "4h", 0, 0.2434, 0.5], ["Mg", "4i", 0.2808, 0, 0.2969], ["Mg", "4i", 0.4794, 0, 0.2099], ["H", "4i", 0.0949, 0, 0.5675], ["H", "4i", 0.1295, 0, 0.1818], ["H", "4i", 0.339, 0, 0.0627], ["H", "4i", 0.3872, 0, 0.6804], ["H", "4i", 0.4132, 0, 0.4316], ["H", "8j", 0.018, 0.2209, 0.6883], ["H", "8j", 0.0459, 0.2514, 0.9385], ["H", "8j", 0.2466, 0.2521, 0.6138], ["H", "8j", 0.2547, 0.2384, 0.1506]], "relaxed_in": "r²SCAN", "before_relaxation": {"source": "a guess, made by putting other elements into another crystal's structure, with its cell estimated from like compounds, by learned potentials and a fit to DFT's volumes", "space_group": "C2/m", "cell": {"a": 17.658, "b": 5.494, "c": 11.273, "beta": 128.11}, "sites": [["Am", "4i", 0.1456, 0, 0.4091], ["Am", "4i", 0.1597, 0, 0.901], ["Am", "4i", 0.351, 0, 0.8454], ["Mg", "2a", 0, 0, 0], ["Mg", "4h", 0, 0.2447, 0.5], ["Mg", "4i", 0.276, 0, 0.2878], ["Mg", "4i", 0.4825, 0, 0.2168], ["H", "4i", 0.0965, 0, 0.5802], ["H", "4i", 0.128, 0, 0.1769], ["H", "4i", 0.3448, 0, 0.0766], ["H", "4i", 0.384, 0, 0.6709], ["H", "4i", 0.4109, 0, 0.4245], ["H", "8j", 0.0122, 0.2229, 0.6809], ["H", "8j", 0.0353, 0.2541, 0.926], ["H", "8j", 0.2471, 0.2557, 0.6188], ["H", "8j", 0.2479, 0.2359, 0.1415]]}}, "values": {"formation_energy_eV_per_atom": -0.401, "energy_above_hull_meV_per_atom": 19, "cohesive_energy_eV_per_atom": 2.62, "band_gap_eV": 0.29, "gap_is_direct": false, "least_direct_gap_eV": 0.31, "density_g_per_cm3": 6.35, "volume_Å3_per_atom": 11.09, "magnetic_order": "ferromagnetic", "kind_of_order_is_decided_in_this_method": true, "net_moment_μB_per_formula_unit": 42.0, "formation_energy_with_spin_orbit_eV_per_atom": -0.384, "band_gap_with_spin_orbit_eV": 0.13, "dimensions_of_bonding": 3, "is_polar": false, "nearest_neighbours_Å": {"Mg–H": 1.85, "Am–H": 2.31}, "neighbours": {"Am1": "10 H at 2.35 to 2.85 Å", "Am2": "11 H at 2.45 to 2.76 Å", "Am3": "10 H at 2.31 to 2.82 Å", "Mg1 and Mg2": "6 H at 1.87 to 1.95 Å [MgH₆ octahedron, angles 82 to 96°]", "Mg3 and Mg4": "6 H at 1.85 to 2.14 Å [MgH₆ octahedron, uneven bonds, angles 73 to 108°]", "H1": "2 Mg at 1.90 Å (89° apart) and 1 Am at 2.44 Å", "H2": "2 Mg at 1.92 and 2.14 Å (151° apart) and 3 Am (1 at 2.39 and 2 at 2.82 Å)", "H3": "1 Mg at 1.97 Å and 4 Am (1 at 2.48, 1 at 2.56 and 2 at 2.76 Å)", "H4": "1 Mg at 1.87 Å and 3 Am (1 at 2.36 and 2 at 2.85 Å)", "H5": "3 Mg (1 at 1.85 and 2 at 1.87 Å)", "H6": "2 Mg at 1.90 and 1.95 Å (122° apart) and 2 Am at 2.55 and 2.64 Å", "H7": "2 Mg at 1.93 and 1.99 Å (150° apart) and 2 Am at 2.42 and 2.63 Å", "H8 and H9": "1 Mg at 1.92 to 1.93 Å and 3 Am at 2.31 to 2.49 Å"}, "shortest_distances_of_other_pairs_Å": {"Mg–Mg": 2.67, "Am–Mg": 3.27, "Am–Am": 3.68}, "lowest_mixture_of_other_formulas": [{"formula": "Am4Mg3H14", "space_group": "P-62m", "share_of_atoms": 0.538, "formation_energy_eV_per_atom": -0.455, "structure_is_by_analogy": true}, {"formula": "AmMg2H6", "space_group": "P4/mmm", "share_of_atoms": 0.462, "formation_energy_eV_per_atom": -0.378, "structure_is_by_analogy": true}], "energy_above_that_mixture_meV_per_atom": 19}, "notes_on_the_results": {"notes": ["Through its 10 H, Am1 shares faces with 2 Am and 1 Mg, edges with 4 Am and 4 Mg, and corners with 2 Am and 3 Mg. Through its 11 H, Am2 shares faces with 5 Am and 2 Mg, edges with 1 Am and 2 Mg, and corners with 2 Am and 5 Mg. Through its 10 H, Am3 shares faces with 5 Am and 3 Mg, edges with 1 Am and 2 Mg, and corners with 2 Am and 1 Mg. Through its 6 H, each Mg shares faces with 0 to 3 Am, edges with 1 to 6 Am and 0 to 2 Mg, and corners with 2 to 4 Am and 3 to 6 Mg (Mg–H–Mg 122 to 151°).", "The formation energy is relative to distorted double hcp Am (antiferromagnetic in r²SCAN, unlike the real metal), hcp Mg and H₂ molecules.", "Another structure of this formula, one built by analogy with a form of Ba₆Mg₇H₂₆, in space group Immm, lies 9 meV per atom above the crystal.", "The relaxed crystal is itself among the listed phases, one built by analogy with a form of Eu₆Mg₇H₂₆.", "The band gap is indirect, from a point near k = (0.17, 0.5, −0.42) to the zone-boundary point k = (1, 0, 0). Both edges of the gap belong to the majority spin. The least direct gap within one spin lies at the zone-boundary point k = (1, 0, 0). r²SCAN puts the filled 5f levels of americium too high and the empty ones too low, so the real gap may be much wider than r²SCAN's. Here k is in the reciprocal axes of the conventional cell."]}, "run_times": {"relaxation_and_ground_state": ["r²SCAN single point, 44 runs (spin-polarised): from 12 s (39 atoms, 24 k-points) to 6.4 min (78 atoms, 36 k-points, light settings) on 16 vCPUs, summing to 70 min.", "r²SCAN relaxation (39 atoms, 60 k-points, spin-polarised, 7 steps): 3.2 min on 16 vCPUs (Intel Xeon).", "r²SCAN single point with band energies, 3 runs (39 atoms, spin-polarised): from 17 s (36 k-points, bands at 15 k-points) to 2.8 min (120 k-points, bands at 104 k-points) on 16 vCPUs, summing to 4.9 min.", "r²SCAN+SOC single point with band energies, 2 runs (39 atoms, 36 k-points): 6.2 min (bands at 15 k-points) and 61 min (with a search for the band edges over many further k-points) on 16 vCPUs (Intel Xeon).", "Together these used 39 vCPU-hours."]}}